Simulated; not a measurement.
{"formula": "La2Au4Al3Si", "space_group": "P-4m2", "property": "Mössbauer parameters", "of": {"nucleus": "197Au"}, "method": {"name": "r²SCAN", "program": "dft", "known_error": "Those of linear gold(I) were 11 to 38% too small, and those of square-planar gold(III) up to 1.9 mm/s off, most of all where the measured one is near zero."}, "notes": ["Spin–orbit coupling is left out, which can move the gradients at and beside Au. In our tests it moved some heavy elements' by next to nothing, and Bi's in Bi₂Se₃ by over half.", "The line was fitted to shifts from −1.47 to +2.45 mm/s, so one outside that range may be further off."], "caution": "Some of these results are doubtful; see the notes after them.", "values": {"sites": {"Au1": {"isomer_shift_mm_per_s": null, "quadrupole_splitting_mm_per_s": -1.64, "Vzz_1e21_V_per_m2": -15.5, "asymmetry": 0, "Vzz_axis": "along c"}, "Au2": {"isomer_shift_mm_per_s": null, "quadrupole_splitting_mm_per_s": -1.4, "Vzz_1e21_V_per_m2": -13.2, "asymmetry": 0, "Vzz_axis": "along c"}, "Au3": {"isomer_shift_mm_per_s": null, "quadrupole_splitting_mm_per_s": -0.5, "Vzz_1e21_V_per_m2": -4.71, "asymmetry": 0.06, "Vzz_axis": "at right angles to c"}}}, "structure": {"cell": {"a": 4.445, "c": 10.358}, "sites": [["La", "2g", 0, 0.5, 0.254], ["Au", "1a", 0, 0, 0], ["Au", "1b", 0.5, 0.5, 0], ["Au", "2g", 0, 0.5, 0.6233], ["Al", "1c", 0.5, 0.5, 0.5], ["Al", "2g", 0, 0.5, 0.8705], ["Si", "1d", 0, 0, 0.5]], "relaxed_in": "r²SCAN", "starting_structure": "a calculated one from the Alexandria database"}, "ground_state": {"method": "r²SCAN", "program": "dft", "energy_above_hull_meV_per_atom": 40, "magnetic_order": "none"}, "notes_on_the_results": {"notes": ["The parameters are for atoms at rest. Velocities are for the γ ray of 77.3 keV. The splitting has the sign of eQVzz, for the ground level's tabulated quadrupole moment Q of +547 mb (Stone, IAEA, INDC(NDS)-0833, 2021). A site's number counts its element's sites in the structure's order.", "At Au1 the isomer shift comes out as +4.16 mm/s.", "At Au2 the isomer shift comes out as +4.16 mm/s.", "At Au3 the isomer shift comes out as +4.95 mm/s.", "At Au3, a coarser mesh of k-points changes the quadrupole splitting by 0.03 mm/s.", "By Löwdin's projections in the DFT code, Au1's d orbitals hold 9.58 electrons, and dxy + dx²−y² − (dxz + dyz)/2 − dz² is +0.02, with z along the axis of Vzz; Au2's d orbitals hold 9.59 electrons, and dxy + dx²−y² − (dxz + dyz)/2 − dz² is +0.02, with z along the axis of Vzz; Au3's d orbitals hold 9.49 electrons, and dxy + dx²−y² − (dxz + dyz)/2 − dz² is 0.00, with z along the axis of Vzz. These counts move charge from anions to cations, so they compare only between sites with like neighbours, and to about 0.03 electron. A positive imbalance makes Vzz more positive, but uneven p orbitals, which aren't counted, often outweigh it.", "The isomer shift is against a source in Pt, from the density at the nucleus by a straight line that is fitted to the measured shifts of 12 sites. It misses those by nearly a fifth of their range, so the shift isn't given as a value."]}, "run_times": {"this_property": ["r²SCAN single point with electric field gradients (10 atoms, 1,960 k-points): 2.3 min on 4 vCPUs (Intel Xeon).", "r²SCAN single point with electric field gradients on a coarser k-mesh as a check (10 atoms, 968 k-points): 68 s on 4 vCPUs (Intel Xeon).", "r²SCAN single point (10 atoms, 432 k-points): 39 s on 4 vCPUs (AMD EPYC).", "Together these used 16 vCPU-minutes."]}}